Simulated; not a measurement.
{"formula": "Rh2PtIn3", "space_group": "P-3m1", "property": "Bader charges", "method": {"name": "r²SCAN, with Bader's analysis of the density", "program": "our DFT code", "known_error": "In our tests on over 100 crystals, our DFT code's and VASP's mean charges of an element differed by 0.01 e in the median, and by about 0.3 e at most, in perchlorates, where our DFT code's match a calculation with all the electrons."}, "notes": ["Sites are numbered by element in the order of the structure's list, and are given only where an element's atoms differ by 0.05 e or more.", "A Bader charge is not an oxidation state: in a salt it's usually smaller, and in an alloy it also counts how the atoms share the space.", "Our own script averages the atoms' charges, and gives any maximum of the density on a bond between two like atoms of a non-metal or metalloid to those atoms.", "Electrons between the atoms, as in an electride, count as an atom's unless the density has a maximum there.", "The values leave out spin–orbit coupling."], "structure": {"cell": {"a": 4.565, "c": 11.218}, "sites": [["Rh", "1a", 0, 0, 0], ["Rh", "1b", 0, 0, 0.5], ["Rh", "2d", "1/3", "2/3", 0.1642], ["Pt", "2d", "1/3", "2/3", 0.6684], ["In", "2c", 0, 0, 0.2474], ["In", "2d", "1/3", "2/3", 0.4168], ["In", "2d", "1/3", "2/3", 0.919]], "relaxed_in": "r²SCAN", "starting_structure": "a calculated one from the Alexandria database"}, "values": {"mean_charges_e": {"Rh": -0.65, "Pt": -1.01, "In": 0.77}, "charges_of_unlike_sites_e": {"Rh1": -0.69, "Rh2": -0.63, "Rh3": -0.64, "In1": 0.78, "In2": 0.81, "In3": 0.73}, "mean_basin_volumes_Å3": {"Rh": 18.1, "Pt": 20.6, "In": 14.8}}, "ground_state": {"method": "r²SCAN", "program": "our DFT code", "energy_above_hull_meV_per_atom": 71, "magnetic_order": "none"}, "run_times": {"this_property": ["Our DFT code, r²SCAN single point with Bader charges (12 atoms, 605 k-points): 60 s on 4 vCPUs (Intel Xeon)."]}}